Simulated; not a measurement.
{"formula": "NaInO2", "space_group": "R-3m", "property": "relaxed structure and ground state", "method": {"name": "B3LYP", "program": "dft", "in_general": "The crystal is relaxed with density functional theory in a plane-wave PAW code, using B3LYP, a hybrid functional that was fitted to molecules, with a fifth of exact exchange, with spin. DFT starts from a learned potential's guess (PET-MAD or PET-OMat) where that lies near the starting structure, and from the starting structure too where the guess goes far. A few collinear magnetic orders are tried wherever a moment survives, and the relaxation keeps the starting symmetry unless such an order lowers it. All this is at 0 K, for perfectly ordered crystals, without zero-point energy, spin–orbit coupling, a Hubbard U or long-range dispersion forces. Here r²SCAN relaxes each crystal first and searches its magnetic orders. B3LYP then relaxes it again on a coarser k-mesh, and its energy is corrected to the usual mesh by the change that r²SCAN shows between the two. In HSE06, where we tested it, that leaves an error of about 2 meV per atom in an insulator, and up to 20 in a metal. Where both functionals give a crystal no moments and a gap of over 0.15 eV, and r²SCAN shows that the coarser mesh displaces its structure, that is corrected in the same way."}, "values": {"volume_Å3_per_atom": 12.73, "density_g_per_cm3": 5.54, "formation_energy_eV_per_atom": -1.767, "band_gap_eV": 3.76, "least_direct_gap_eV": 3.84, "magnetic_order": "none"}, "structure": {"cell": {"a": 3.271, "c": 16.491}, "sites": [["Na", "3a", 0, 0, 0], ["In", "3b", 0, 0, 0.5], ["O", "6c", 0, 0, 0.2373]], "relaxed_in": "B3LYP", "starting_structure": "a calculated one from the Materials Project", "before_relaxation": {"space_group": "R-3m", "cell": {"a": 3.246, "c": 16.278}, "sites": [["Na", "3a", 0, 0, 0], ["In", "3b", 0, 0, 0.5], ["O", "6c", 0, 0, 0.2384]]}}, "notes_on_the_results": {"notes": ["Relaxed NaInO₂: space group R-3m, 4 atoms in the primitive cell, 12.73 Å³ per atom, 5.54 g/cm³", "Neighbours: Na has 6 O at 2.46 Å [NaO₆ octahedron, angles 83 to 97°]. In has 6 O at 2.22 Å [InO₆ octahedron, angles 85 to 95°]. O has 3 In at 2.22 Å and 3 Na at 2.46 Å. The shortest Na–Na distance is 3.27 Å, In–In 3.27 Å and Na–In 3.33 Å.", "Formation energy: −1.767 eV per atom, from bcc Na (space group Im-3m), tetragonal In (space group I4/mmm) and O₂ molecules.", "Magnetism: no moments.", "r²SCAN had relaxed the crystal to 12.37 Å³ per atom.", "Band gap (B3LYP): 3.76 eV, indirect, from the zone-boundary point k = (0, 0, 1.5) to Γ. The least direct gap is 3.84 eV, at Γ. On this structure r²SCAN's gap is 2.56 eV, and its least direct gap is 2.63 eV. Here k is in the reciprocal axes of the conventional cell."]}, "run_times": {"this_calculation": ["r²SCAN single point, 4 runs (4 atoms): from 3 s (108 k-points) to 12 s (196 k-points, spin-polarised) on 4 vCPUs (AMD EPYC), summing to 23 s.", "r²SCAN relaxation (4 atoms, 196 k-points, 5 steps): 6 s on 4 vCPUs (Intel Xeon Platinum 8259CL).", "B3LYP relaxation (4 atoms, 108 k-points, 5 steps): 7 s on 16 vCPUs (AMD EPYC).", "r²SCAN single point with band energies, 2 runs (4 atoms, 196 k-points): 3 s (bands at 19 k-points) and 4 s (bands at 150 k-points) on 4 vCPUs (AMD EPYC).", "B3LYP single point with band energies (4 atoms, 196 k-points, bands at 2 k-points): 6 s on 16 vCPUs (AMD EPYC).", "Together these used 5.9 vCPU-minutes."]}}